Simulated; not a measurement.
{"formula": "Mg3N2", "space_group": "Ia-3", "property": "barrier to an ion's migration", "of": {"ion": "Mg", "charge": 2, "mechanism": "interstitial", "path": "the easiest"}, "method": {"name": "HSE06 in a supercell, on paths from nudged elastic bands in the learned potential PET-MAD", "program": "The DFT code, with UPET 0.3.1 and ASE 3.30 for the paths", "known_error": "In our tests on 21 barriers of charged defects in insulators, nearly all of them vacancies, HSE06 missed the measured one by 0.16 eV on average and was too low in 17, where r²SCAN missed by 0.13 eV."}, "notes": ["The barrier is the least energy, above the lowest form of one isolated interstitial, at which the hops that were found join into an endless path. The energy to make the interstitial, its binding to other defects, and zero-point motion are left out.", "The supercell has 80 atoms and repeats every 9.9 Å, with the crystal's lattice held. The interstitial is made by adding Mg²⁺, against a uniform background charge, so no polaron goes with it. The lattice is r²SCAN's, and HSE06's own could give another barrier. The potential has no notion of charge, so its own energies may be those of another charge.", "The potential's own figures, the hops' lengths, the neighbours at the saddle and the size corrections come from structures that the learned potential PET-MAD relaxed and DFT didn't. The potential was trained on r²SCAN, and has no notion of charge.", "Each energy has its own size correction, for the strain between the defect and its periodic copies, which the potential finds in a cell of 320 atoms.", "HSE06 samples the supercell's whole zone with one special k-point.", "The search follows a limited number of forms and hops, and can miss a lower path.", "Fixed settings of the search for hops, unless a run says otherwise: BFGS relaxes the defect's forms to 0.015 eV/Å or for 150 steps, whichever comes first. Each hop is first relaxed halfway along, in up to 5 of the roomiest ways past the atoms in between. Only hops that may bear on a barrier, and a few more, get a band, by one of those ways. Another way gets one only if its middle lies below that band's top, so a lower way can be missed. A band starts with 5 to 9 images between its ends, and has springs of 1 eV/Å² and the improved tangent. FIRE moves it to 0.3 eV/Å or for 25 steps, and then, with its top image climbing and looser limits for the others, to 0.04 eV/Å or for 80 steps. A band that passes a resting place is split there. A top image that hasn't settled is then moved on its own, by BFGS. A hop is given up if its ends relax to other places, if over 0.12 eV/Å is left on its top image, or if an atom jumps over 2.2 Å between images. In a larger cell BFGS relaxes each form and saddle to 0.01 eV/Å or for 110 steps, with a saddle kept from moving along its band. Any band still running 120 minutes into the search is stopped, and so is any relaxation at 180 minutes.", "Fixed settings of DFT's correction of a hop: it takes up to 10 quasi-Newton steps, which start from the potential's force constants and move no atom over 0.2 Å. They end once the next is predicted to change the energy by under 0.02 eV, or 0.06 after the last that is allowed, and that change is added. A saddle whose first forces reach 0.15 eV/Å (rms) is also tested by a step off it, if any step is left. HSE06 takes its own such steps after the semilocal functional's, from that one's geometry and force constants wherever it has settled the cell.", "The remaining notes are on the crystal's structure and ground state.", "The gap in r²SCAN is typically 20 to 30% too narrow, by our tests."], "caution": "Some of these results are doubtful; see the notes after them.", "structure": {"cell": {"a": 9.932}, "sites": [["Mg", "48e", 0.0978, 0.139, 0.6323], ["N", "8a", 0, 0, 0], ["N", "24d", 0.2808, 0, 0.25]], "relaxed_in": "r²SCAN", "starting_structure": "a calculated one from the Materials Project"}, "values": {"barrier_eV": 1.49, "path_crosses_the_crystal": "in all three directions", "hops_calculated_in_DFT": [{"between": "two like interstitial sites", "atoms_move_by_Å": [2.35, 2.25], "saddle_above_the_lowest_form_eV": 1.49}], "neighbours_of_the_ion_that_moves_farthest": {"at_the_limiting_saddle": "2 N at 1.96 to 2.01 Å and 5 Mg at 2.56 to 2.82 Å", "nearest_other_atom_there": "N at 2.65 Å", "nearest_N_there_had_they_not_moved": "1.91 to 1.98 Å", "nearest_N_when_it_is_on_its_lattice_site": "4 at 2.08 to 2.17 Å"}, "size_correction_in_the_barrier_eV": -0.01, "by_the_learned_potential_alone": {"barrier_eV": 1.41, "energies_along_the_limiting_hop_without_size_correction_eV": [0.0, 0.38, 1.08, 1.42, 1.38, 1.3, 1.01, 0.41, 0.0], "limiting_hop_bows_by_Å": 0.1}}, "ground_state": {"method": "r²SCAN", "program": "dft", "energy_above_hull_meV_per_atom": 0, "magnetic_order": "none"}, "notes_on_the_results": {"notes": ["As the potential relaxes it, without DFT, the interstitial is at (0.14, 0.14, 0.14), with 4 N at 2.09 to 2.15 Å and 6 Mg at 2.50 to 2.53 Å.", "For the interstitial and the saddle, DFT's energy is that of a structure which the potential relaxed and DFT didn't, since DFT's forces on it were already small.", "For comparison, r²SCAN by the DFT code puts the limiting saddle 1.50 eV above the same form of the interstitial, with the same correction for the cell's size, where HSE06 has 1.49. r²SCAN's forces were already small for the interstitial and the saddle, which it left as the potential had relaxed them.", "On the interstitial and the saddle as the potential had relaxed them, HSE06 found forces of 0.05 and 0.06 eV/Å (rms), for which the change from relaxing, under 0.02 eV, was only estimated.", "Of 9 candidate hops, the potential has a finished band for 7. With no correction for the cell's size, it has the limiting hop's top at 1.42 eV. The lowest hop that this calculation left to the potential is one of 3.84 Å along ⟨111⟩, with its top at 1.15 eV. Those with no finished band include one in which 2 atoms move, by 3.47 and 2.25 Å, whose roughly relaxed middle lies at 0.71 eV.", "In the supercell the potential has 1.42 eV for the saddle that limits its own easiest path, and on the same structures, with no atom moved, a second potential, PET-OMat, has 1.38 eV."]}, "run_times": {"this_property": ["HSE06 single point, 3 runs: from 15 s (40 atoms, 2×2×2 k-mesh) to 53 s (81 atoms, 1 k-point, charged cell) on 16 vCPUs (AMD EPYC), summing to 1.9 min.", "r²SCAN single point, 3 runs: from 9 s (40 atoms, 2×2×2 k-mesh) to 21 s (81 atoms, 1 k-point, charged cell) on 4 vCPUs (AMD EPYC), summing to 49 s.", "The learned potential PET-MAD, relaxations and nudged elastic bands for an interstitial's hops, then single points of the smaller cell in PET-OMat (81 atoms, at least 7 paths, minima and saddles relaxed again with 321 atoms): 41 min on 16 vCPUs (Intel Xeon).", "The learned potential PET-MAD, finite-difference Hessian to precondition DFT's steps, 2 runs (81 atoms): 64 to 68 s each on 4 vCPUs (Intel Xeon).", "Together these used 12 vCPU-hours."]}}